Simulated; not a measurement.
{"formula": "KCeSiSe4", "space_group": "P2_1", "property": "band gap", "method": {"name": "HSE06, without phonons or spin–orbit coupling", "program": "dft", "known_error": "We have no test on such magnets, and in our tests on 44 magnetic insulators of 3d metals HSE06 missed the measured gap by 0.7 eV on average."}, "notes": ["The least direct gap is taken within one spin.", "Coordinates of k are in the reciprocal axes of the conventional cell.", "The remaining notes are on the crystal's structure and ground state.", "r²SCAN leaves the 4f electron of trivalent Ce at the Fermi level, which can make an insulator a metal. A partly filled 4f shell has several states in r²SCAN, and a calculation can end in one that is up to 0.1 eV per atom above the lowest.", "r²SCAN+rVV10 can choose the wrong magnetic order, or give one to a crystal that really has none."], "caution": "The crystal's structure or ground state is in some doubt; see the notes after the results.", "values": {"band_gap_eV": 2.94, "gap_type": "indirect", "valence_top_at": "Γ", "conduction_bottom_at": "zone-boundary point k = (0.5, 0, 0)", "least_direct_gap_eV": 3.08, "least_direct_gap_at": "zone-boundary point k = (0.5, 0, −0.5)"}, "structure": {"cell": {"a": 6.785, "b": 6.959, "c": 8.877, "beta": 107.9}, "sites": [["K", "2a", 0.2357, 0, 0.435], ["Ce", "2a", 0.2668, 0.9863, 0.9449], ["Si", "2a", 0.2868, 0.5202, 0.1862], ["Se", "2a", 0.092, 0.5207, 0.35], ["Se", "2a", 0.092, 0.561, 0.9288], ["Se", "2a", 0.4745, 0.2602, 0.7635], ["Se", "2a", 0.4857, 0.2512, 0.2222]], "relaxed_in": "r²SCAN+rVV10", "starting_structure": "a calculated one from the Open Quantum Materials Database"}, "ground_state": {"method": "r²SCAN+rVV10", "program": "dft", "energy_above_hull_meV_per_atom": 0, "band_gap_eV": 0.96, "magnetic_order": "ferromagnetic", "kind_of_order_is_decided_in_this_method": false}, "notes_on_the_results": {"notes": ["Both edges belong to the majority spin.", "The remaining notes are on the crystal's structure and ground state.", "The magnetic order is undecided, since the lowest states are too close to rank with confidence."]}, "run_times": {"this_property": ["HSE06 single point with band energies, 2 runs (14 atoms, 3×3×3 k-mesh, spin-polarised): 23 min (bands at 1 k-point) and 29 min (bands at 7 k-points) on 16 vCPUs."]}}